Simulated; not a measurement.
{"formula": "Ti8CuSb2", "space_group": "C2/m", "property": "Mössbauer parameters", "of": {"nucleus": "121Sb"}, "method": {"name": "r²SCAN", "program": "dft", "known_error": "In our tests its isomer shifts missed 16 measured ones by 0.5 mm/s on average, and its quadrupole couplings missed 83 measured ones of various elements, three of them Sb's, by 10% in the median."}, "notes": ["The parameters are for atoms at rest. Velocities are for the γ ray of 37.13 keV. The coupling is eQVzz, for the ground level's tabulated quadrupole moment Q of −543 mb (Stone, IAEA, INDC(NDS)-0833, 2021).", "The hyperfine field rests on the calculated magnetic order, leaves out its orbital and dipolar parts, and isn't given as a value. At Sb in Pd₂MnSb it was 15% too large (Phys. Rev. C 13, OSTI 7362589).", "The isomer shift is against InSb, from the density at the nucleus by a straight line that is fitted to the measured shifts of 16 sites. In our tests that line put InSb itself at +0.47 mm/s, and not at zero. How well it ranks similar crystals hasn't been tested.", "Spin–orbit coupling is left out, which can move the gradients at and beside Sb. In our tests it moved some heavy elements' by next to nothing, and Bi's in Bi₂Se₃ by over half.", "The gradients are those of the magnetic state, whose order, uneven filling of the orbitals or slight distortion can give a site a gradient or an asymmetry that the structure's symmetry forbids.", "Where the asymmetry is near 1, the signs and Vzz's axis say little.", "The remaining notes are on the crystal's structure and ground state.", "r²SCAN can give a metal moments that are too large, or that the real one lacks, and can choose the wrong order."], "structure": {"cell": {"a": 15.376, "b": 4.574, "c": 5.389, "beta": 89.82}, "sites": [["Ti", "4i", 0.0846, 0, 0.565], ["Ti", "4i", 0.1644, 0, 0.1211], ["Ti", "4i", 0.27, 0, 0.6592], ["Ti", "4i", 0.4585, 0, 0.7307], ["Cu", "2a", 0, 0, 0], ["Sb", "4i", 0.3494, 0, 0.1867]], "relaxed_in": "r²SCAN", "starting_structure": "a calculated one from the Alexandria database"}, "values": {"sites": {"Sb": {"isomer_shift_mm_per_s": 2.37, "quadrupole_coupling_mm_per_s": 1.84, "Vzz_1e21_V_per_m2": -4.19, "asymmetry": 0.95, "Vzz_axis": "along b", "contact_hyperfine_field_T": null}}}, "ground_state": {"method": "r²SCAN", "program": "dft", "energy_above_hull_meV_per_atom": 66, "magnetic_order": "antiferromagnetic"}, "notes_on_the_results": {"notes": ["At Sb the calculation gives a contact hyperfine field of size 1.2 T.", "By Löwdin's projections, Sb's valence shell holds 1.53 s and 3.91 p electrons, of which the p orbital along the axis of Vzz holds 1.33 electrons, and the two across it 1.29 each on average. These counts move charge from anions to cations, so they compare only between sites with like neighbours, and to about 0.03 electron. In our tests an imbalance of under 0.2 electron followed the gradient poorly. In a few test crystals an s electron was worth about −19 mm/s of shift, and a p electron +1."]}, "run_times": {"this_property": ["r²SCAN single point with electric field gradients, 2 runs (22 atoms, spin-polarised): 84 s (252 k-points) and 2.2 min (480 k-points) on 16 vCPUs (AMD EPYC).", "r²SCAN single point (22 atoms, 252 k-points, spin-polarised): 2.7 min on 16 vCPUs (Intel Xeon).", "Together these used 1.7 vCPU-hours."]}}